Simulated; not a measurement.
{"formula": "Sb3AsS6", "space_group": "Cmc2_1", "property": "dielectric response", "method": {"name": "r²SCAN perturbation theory for the field, and r²SCAN+rVV10 finite displacements for the vibrations, at 0 K", "program": "dft", "known_error": "In our tests against measurements, in r²SCAN, electronic permittivities of main-group and closed-shell compounds were typically 4% too high (65 crystals)."}, "notes": ["The indices and the reflectance, at normal incidence, hold well below the gap and above the vibrations, and the polarisability is by Clausius and Mossotti's relation. A single permittivity is a mean over directions, and the single index and the reflectance follow from the mean electronic permittivity. The principal indices are listed lowest first, and the birefringence is their spread.", "Tensors have x along a and y in the plane of a and b, and a Born tensor is that of the atom at its site's listed position, with a row for each direction of the field. An element's sites are numbered in the structure's order.", "The listed frequencies are harmonic, at Γ and transverse, with each degenerate set given once, and a negative one is imaginary. Stability away from Γ wasn't calculated.", "The values leave out spin–orbit coupling.", "The remaining notes are on the crystal's structure and ground state.", "The gap in r²SCAN+rVV10 is typically 20 to 30% too narrow, by our tests."], "caution": "Some of these results are doubtful; see the notes after them.", "values": {"static_permittivity": null, "electronic_permittivity": 8.3, "ionic_permittivity": null, "refractive_index": 2.88, "principal_refractive_indices": [2.847, 2.894, 2.902], "birefringence": 0.055, "reflectance_below_the_gap": 0.235, "electronic_polarisability_Å3_per_formula_unit": 45.7, "static_permittivity_tensor": null, "electronic_permittivity_tensor": [[8.38, 0, 0], [0, 8.42, 0], [0, 0, 8.1]], "born_charges_e": [{"site": "Sb1", "mean": 3.07, "tensor": [[4.13, 0, 0], [0, 3.56, -0.12], [0, -0.31, 1.53]]}, {"site": "Sb2", "mean": 3.45, "tensor": [[3.99, 0.67, -0.1], [1.21, 3.34, -0.03], [-0.52, 0.2, 3.02]]}, {"site": "As", "mean": 2.66, "tensor": [[2.57, 0, 0], [0, 1.34, -1.73], [0, -0.95, 4.05]]}, {"site": "S1", "mean": -2.35, "tensor": [[-1.48, 0, 0], [0, -2.82, 1.41], [0, 1.05, -2.76]]}, {"site": "S2", "mean": -2.39, "tensor": [[-3.68, 0, 0], [0, -1.77, 0.78], [0, 0.31, -1.71]]}, {"site": "S3", "mean": -1.71, "tensor": [[-1.56, 0.38, 0.62], [-0.21, -1.51, 0.99], [0.53, 0.38, -2.05]]}, {"site": "S4", "mean": -2.23, "tensor": [[-3.2, 0, 2.01], [-0.19, -1.98, 0.22], [0.32, 0.1, -1.51]]}], "infrared_active_frequencies_cm-1": [-16, 40, 42, 44, 54, 57, 62, 75, 77, 87, 93, 97, 102, 113, 115, 125, 125, 128, 135, 144, 159, 164, 168, 180, 186, 203, 203, 237, 248, 259, 260, 261, 273, 283, 297, 300, 301, 307, 323, 337, 340, 345, 371, 373], "permittivity_that_each_adds": null, "other_optical_frequencies_cm-1": [9, 40, 57, 74, 87, 104, 122, 146, 232, 269, 274, 318, 351], "highest_polar_longitudinal_frequency_cm-1": 376}, "structure": {"cell": {"a": 10.45, "b": 15.54, "c": 6.658}, "sites": [["Sb", "4a", 0, 0.1093, 0], ["Sb", "8b", 0.1907, 0.3799, 0.103], ["As", "4a", 0, 0.3273, 0.529], ["S", "4a", 0, 0.2544, 0.8337], ["S", "4a", 0, 0.4619, 0.2236], ["S", "8b", 0.1625, 0.2635, 0.3622], ["S", "8b", 0.17, 0.029, 0.8213]], "relaxed_in": "r²SCAN+rVV10", "starting_structure": "a calculated one from the Alexandria database"}, "ground_state": {"method": "r²SCAN+rVV10", "program": "dft", "energy_above_hull_meV_per_atom": 102, "magnetic_order": "none"}, "notes_on_the_results": {"notes": ["Light that passes straight through the layers has indices of 2.847 and 2.894, which differ by 0.047.", "The static permittivity is too unsure to count as a result. A polar vibration, at 16i cm⁻¹, is too near zero to tell whether the crystal would distort, since for such a vibration a real frequency under 20 cm⁻¹ can't be told from an imaginary one. From the electrons and the real vibrations alone, the static permittivity would be 16.1 along a, 14.5 along b and 14.8 along c, with a mean of 15.1. That leaves out a polar vibration that came out imaginary or at zero, so a real crystal's value may be far higher for a field along that vibration's dipole.", "The lowest optical vibration's kinetic energy is 49% S and 44% Sb, and the highest one's 77% S and 22% As.", "By site, the lowest vibration's kinetic energy is 38% S4 and 37% Sb2.", "The remaining notes are on the crystal's structure and ground state.", "The crystal's relaxation moved far from the starting structure.", "Another structure of this formula, one from the Materials Project in space group Pmc2_1, whose strongest bonds, judged by their lengths, form chains, lies 82 meV per atom below the crystal."]}, "run_times": {"this_property": ["r²SCAN+rVV10 finite-difference Γ-point phonons with their ground state (20 atoms, 32 k-points): 6.4 min on 16 vCPUs (Intel Xeon).", "r²SCAN DFPT permittivity and Born charges with their ground state (20 atoms, 32 k-points, further k-points of its own for the field's response): 40 s on 16 vCPUs (Intel Xeon).", "Together these used 1.9 vCPU-hours."]}}